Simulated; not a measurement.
{"formula": "Gd5Mg3", "space_group": "P4/mmm", "property": "optical response and colour of a metal", "method": {"name": "r²SCAN", "program": "dft", "known_error": "In our tests on 21 metals, its reflectance near 633 nm missed the measured one by 4 percentage points in the median, but by 19 to 28 in copper, TiN and AuAl₂, and in an earlier test by 38 in VN."}, "notes": ["The spectrum is that of independent particles, without local fields or spin–orbit coupling. The free electrons' damping isn't calculated, but taken as 0.1 eV. The transitions between bands are smeared by 0.1 eV, and their lifetimes, which would smooth peaks and dips, are left out.", "A reflectance is a flat surface's at normal incidence, and the colour is that of its mirror reflection in daylight. They and ε are means over polarisations. The film is free-standing and has that mean ε, and the sunlight is AM1.5G. The sphere is far smaller than the wavelength, and a value for a range is a mean over photon energy.", "These are the figures of the magnetic order that is given, and can change much with that order. The plasma energy and colour can be far off if the moments are false. r²SCAN misplaces the f levels of Gd, so the transitions from or to them are unreliable.", "The lowest plasmon is taken as the first energy at which ε₁ rises through zero with an ε₂ under 2, or under 5 if that zero is sharp. The strongest peak of energy loss can lie far higher. Over 8 eV ε₁ often grazes zero, so the plasmon can be many eV wide, and another zero could have counted. Its energy hasn't been tested against measurement.", "The remaining notes are on the crystal's structure and ground state.", "r²SCAN can choose the wrong magnetic order in a metal."], "caution": "The crystal's structure or ground state is in some doubt; see the notes after the results.", "values": {"unscreened_plasma_energy_of_free_electrons_eV": 2.88, "least_unscreened_plasma_energy_over_polarisations_eV": 1.23, "polarisation_of_plasmon_and_onset": "across c", "lowest_plasmon_eV": 11.66, "interband_onset_eV": null, "reflectance_percent": {"450 nm": 51, "550 nm": 55, "633 nm": 55, "650 nm": 55}, "permittivity_at_633_nm": {"ε1": -2.3, "ε2": 19}, "interband_ε2": {"0.5 eV": 45, "0.75 eV": 32, "1 eV": 23, "1.25 eV": 24, "1.5 eV": 20, "2 eV": 18, "3 eV": 9.0, "5 eV": 4.6}, "plasmonic_quality_−ε1/ε2_at_633_nm": 0.12, "colour_CIELAB": {"L*": 79, "a*": -1, "b*": 4, "C*": 4}, "sunlight_absorbed_by_an_opaque_piece_percent": 44, "daylight_through_a_10_nm_film_percent": 28, "width_of_hyperbolic_range_eV": 0.0, "absorption_of_a_small_sphere_in_water_um2_per_um3": {"400 to 700 nm": 22, "700 to 1350 nm": 6.4}, "mean_interband_ε2_from_800_to_2500_nm": 28}, "structure": {"cell": {"a": 3.847, "c": 16.167}, "sites": [["Gd", "1a", 0, 0, 0], ["Gd", "2g", 0, 0, 0.238], ["Gd", "2h", 0.5, 0.5, 0.381], ["Mg", "1b", 0, 0, 0.5], ["Mg", "2h", 0.5, 0.5, 0.1185]], "relaxed_in": "r²SCAN", "starting_structure": "a guess, made by putting other elements into another crystal's structure, and relaxing or resizing it with learned potentials"}, "ground_state": {"method": "r²SCAN", "program": "dft", "energy_above_hull_meV_per_atom": 5, "magnetic_order": "ferromagnetic", "kind_of_order_is_decided_in_this_method": false}, "notes_on_the_results": {"notes": ["The free electrons' plasma energy is 2.88 eV (3.4 across c and 1.2 along c). The plasmon is given for light polarised across c, where the crystal conducts best. That polarisation's ε₁ first rises through zero at 1.72 eV, but with an ε₂ of 18 that is too damped to count as a plasmon. The lowest zero that is sharp, or has little loss, is the plasmon at 11.66 eV.", "Up to 8 eV, the mean ε₂ of the transitions between bands has a local peak of 4.2 at 6.6 eV. For light polarised across c, the ε₂ of the transitions between bands is already over 1 at 0.3 eV, the lowest energy that is looked at, so no onset is given. A clear window, in which it stays under 1 just above the plasmon, is looked for only where the plasmon lies under 5 eV.", "At 633 nm, by axis, ε is −4.1 + 18i across c and 1.3 + 19i along c. Depending on the polarisation, it reflects 57% across c and 52% along c, a contrast of 5 points.", "The absorption of a small sphere of it in water has no strong, clear peak between 0.5 and 5 eV, but rises to 97 μm² per μm³ by 5 eV. The sphere's plasmon needs ε₁ near −3.5 and a small ε₂.", "From 0.3 eV, the lowest energy that is looked at, to 1.71 eV, ε₁ is negative for one polarisation and positive for another, and that is the widest of several such stretches. But to count as hyperbolic it has to be larger in size than ε₂ in both, and no such range is 0.05 eV wide. Within that stretch it comes nearest at 0.52 eV, where ε is −31 + 53i across c and 21 + 44i along c.", "The remaining notes are on the crystal's structure and ground state.", "The magnetic order is undecided, since the lowest states are too close to rank with confidence."]}, "run_times": {"this_property": ["r²SCAN single point with independent-particle optics (8 atoms, 400 k-points, 208 bands, k·p interpolation between the k-points, spin-polarised): 3.1 min on 4 vCPUs (AMD EPYC)."]}}